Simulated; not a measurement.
{"formula": "ZnCr2Se4", "space_group": "Fd-3m", "property": "the gap in a hybrid made for molecules, with unscreened exchange at long range", "method": {"name": "a long-range corrected hybrid, starting from the crystal as relaxed in r²SCAN", "program": "dft", "settings": {"hybrid": "LC-wPBE"}, "run_in": "LC-ωPBE", "as_run": ["The DFT code calculated the crystal as relaxed in r²SCAN, with no atom moved and in its magnetic order, in LC-ωPBE, which has no exact exchange at short range and 100% at long range, on PBE."], "in_general": "CAM-B3LYP (Yanai et al., 2004) and LC-ωPBE (Vydrov and Scuseria, 2006) lack a crystal's screening. Spin–orbit coupling and zero-point motion are left out. Allowing for those, in our tests CAM-B3LYP's gaps were 1 to 3 eV too wide in semiconductors and main-group oxides, and LC-ωPBE's 4 to 5, reaching 5 and 7 with partly filled d shells. CAM-B3LYP was within about 1 eV in alkali halides and alkaline-earth fluorides. The DFT code gives the levels and the moments. Our own scripts find the band edges, taking levels between the k-mesh's points from a like hybrid of shorter range."}, "notes": ["The DFT code calculated the crystal as relaxed in r²SCAN, with no atom moved and in its magnetic order, in LC-ωPBE, which has no exact exchange at short range and 100% at long range, on PBE."], "values": {"band_gap_by_LC-ωPBE_in_eV": 5.52}, "structure": {"origin_choice": 2, "cell": {"a": 10.536}, "sites": [["Zn", "8a", 0.125, 0.125, 0.125], ["Cr", "16d", 0.5, 0.5, 0.5], ["Se", "32e", 0.2594, 0.2594, 0.2594]], "relaxed_in": "r²SCAN", "starting_structure": "a calculated one from the Materials Project"}, "notes_on_the_results": {"notes": ["Band gap (LC-ωPBE): 5.52 eV, from the top of the valence bands at Γ in the majority spin to the bottom of the conduction bands at Γ in the other. The least direct gap within one spin is 5.83 eV, at Γ. r²SCAN's own gap is 0.68 eV, and its least direct gap within one spin is 0.77 eV.", "Moments in LC-ωPBE: Cr 2.98 (2.92 before) μB, with a net moment of 6.00 μB per formula unit."]}, "run_times": {"this_calculation": ["LC-ωPBE single point (14 atoms, 3×3×3 k-mesh, spin-polarised): 79 s on 16 vCPUs (Intel Xeon).", "The DFT code, double-range-separated hybrid single point with band energies (14 atoms, 3×3×3 k-mesh, bands at 5 k-points, spin-polarised): 2.5 min on 16 vCPUs (AMD EPYC).", "Together these used 62 vCPU-minutes."]}}